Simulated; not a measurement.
{"formula": "Cs3Cu3P2", "space_group": "R-3m", "property": "refractive index and optical absorption", "method": {"name": "r²SCAN+rVV10 by independent particles, moved to HSE06's gap, without excitons, local fields, phonons or spin–orbit coupling", "program": "dft", "known_error": "In our tests on 54 crystals with direct gaps over 1.2 eV, it missed the refractive index measured below the gap by 3% on average, while Abbe numbers were about a quarter too high, and absorption near the edge was often only half the measured."}, "notes": ["The onsets share the error of HSE06's gap. In our tests on 80 compounds of Cu or Ag, HSE06 missed the measured gap by 0.35 eV on average, and was usually too narrow.", "Coordinates of k are in the reciprocal axes of the conventional cell.", "The remaining notes are on the crystal's structure and ground state.", "The gap in r²SCAN+rVV10 is typically 20 to 30% too narrow, by our tests."], "caution": "Some of these results are doubtful; see the notes after them.", "structure": {"cell": {"a": 6.149, "c": 20.459}, "sites": [["Cs", "3a", 0, 0, 0], ["Cs", "6c", 0, 0, 0.4082], ["Cu", "9d", 0.5, 0, 0.5], ["P", "6c", 0, 0, 0.2322]], "relaxed_in": "r²SCAN+rVV10", "starting_structure": "a calculated one, made by putting other elements into a structure from the Materials Project or the Crystallography Open Database and relaxing it with the learned potential PET-OMat"}, "values": {"refractive_index_at_long_wavelengths": 2.55, "electronic_permittivity": 6.49, "refractive_index_at_589_nm": 3.05, "refractive_index_at_589_nm_by_polarisation": {"across c": 3.13, "along c": 2.91}, "birefringence_at_long_wavelengths": 0.119, "birefringence_at_589_nm": 0.218, "abbe_number": null, "onset_of_direct_absorption_at_1_per_μm_eV": 2.08, "onset_above_band_gap_eV": 0.21, "onset_of_direct_absorption_at_10_per_μm_eV": 2.54, "direct_absorption_at_589_nm_per_μm": 1.4, "efficiency_of_an_ideal_solar_cell_0.5_μm_thick_by_direct_absorption_percent": 18.2}, "ground_state": {"method": "r²SCAN+rVV10", "program": "dft", "energy_above_hull_meV_per_atom": 0, "magnetic_order": "none"}, "notes_on_the_results": {"notes": ["Every transition is moved up by 0.55 eV, which makes the least direct gap 2.04 eV, as in HSE06. The band gap in HSE06 is 1.87 eV, and without phonons nothing is absorbed between the two.", "The transition across r²SCAN+rVV10's least direct gap, at the zone-boundary point k = (0, 0.5, 1), is weak: its Kane energy 2|p|²/m is 0.67 eV, as a mean over polarisations (0.56 across c and 0.89 along c). The first transition at that point whose mean Kane energy is 1 eV or more lies 0.66 eV higher.", "The polarisations' onsets lie close together: their spread, from where one reaches 1 per μm to where all do, is 0.03 eV.", "Up to 9 eV, the mean ε₂, smoothed by 0.1 eV, has peaks of 7.1 at 3.2 eV, 7.8 at 4.4 eV and 5.3 at 6.0 eV.", "Light of 589 nm lies above the direct gap, so the index there is the real part of a complex one, which we haven't tested and which can change fast with the wavelength. The mean index rises by 0.4161 from 656 to 486 nm, for an Abbe number of 4.9, which doesn't count, since the crystal absorbs at or near those wavelengths.", "Sunlight (AM1.5G) offers 17.8 mA/cm² above the band gap of 1.87 eV, of which a film 500 nm thick on a mirror, with no reflection at its front, absorbs 12.7 by direct transitions. With only the radiative loss of a perfect absorber with that gap, a film's efficiency would be 18.2%."]}, "run_times": {"this_property": ["HSE06 single point with band energies (8 atoms, 108 k-points, bands at 4 k-points): 19 s on 16 vCPUs (AMD EPYC).", "r²SCAN+rVV10 single point with independent-particle optics (8 atoms, 108 k-points, 88 bands, k·p interpolation between the k-points): 79 s on 4 vCPUs (Intel Xeon).", "r²SCAN+rVV10 single point with independent-particle optics (8 atoms, 108 k-points, 1 k-point for the optics, 13 empty bands): 20 s on 4 vCPUs (Intel Xeon).", "Together these used 12 vCPU-minutes."]}}